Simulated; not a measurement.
{"formula": "AgZn2GaSe4", "space_group": "I-42m", "property": "point defect", "of": {"defect": "Se vacancy"}, "method": {"name": "DD-RSH-CAM supercell at one k-point, with the atoms held where r²SCAN left them after a search in PBEsol, and corrected for its size", "program": "VASP 6.6.1, with our DFT code for the band gap and the permittivities, and pydefect 0.10.1 for the correction", "known_error": "Seven anion vacancies' levels were 0.2 eV from measured ones on average."}, "notes": ["Charges from +2 to −2 were calculated, in a supercell of 48 atoms whose images lie 10.8 Å apart. There, at one mean-value k-point, away from Γ, VASP relaxed 14 defect structures with PBEsol, and then, with r²SCAN, the best at each charge that the defect held. A relaxation stops, often at its first step in the second functional, once it is predicted to gain under 4 meV more in the first or 8 meV in the second, and that gain is counted. One that runs out of steps may have up to 50 meV left. The size correction (after Kumagai and Oba) uses a static permittivity of 10.0 to 10.1 by axis.", "Only the nearest neighbours are listed, so longer bonds may be left out.", "The remaining notes are on the crystal's structure and ground state.", "r²SCAN puts Cu's and Ag's filled d levels too high, so such a compound's gap is typically 0.6 to 1.1 eV too narrow, and can close."], "caution": "The crystal's structure or ground state is in some doubt; see the notes after the results.", "structure": {"cell": {"a": 5.823, "c": 11.212}, "sites": [["Ag", "2a", 0, 0, 0], ["Zn", "4d", 0, 0.5, 0.25], ["Ga", "2b", 0, 0, 0.5], ["Se", "8i", 0.2346, 0.2346, 0.3707]], "relaxed_in": "r²SCAN", "starting_structure": "a calculated one from the Materials Project"}, "values": {"host_band_gap_eV": 2.38, "stable_charges": [2, 0], "transition_levels": [{"charges": "+2/0", "above_valence_band_eV": 1.15, "below_conduction_band_eV": 1.23}]}, "ground_state": {"method": "r²SCAN", "program": "our DFT code", "energy_above_hull_meV_per_atom": 9, "magnetic_order": "none"}, "notes_on_the_results": {"notes": ["VASP then ran DD-RSH-CAM on six of the defect's structures and on the perfect cell, with the atoms held. Those are the states that were stable in r²SCAN or might become so, and the hybrid hasn't tested any other charge. The valence-band top is the perfect cell's highest level, moved by r²SCAN's step from its k-point to the true top, and the gap of 2.4 eV is DD-RSH-CAM's by our DFT code. DD-RSH-CAM's share of exact exchange falls from 100% at short range to 14% at long range, which is the inverse of the crystal's electronic permittivity, and is half way between at 0.4 Å.", "As the Fermi level rises through the gap, the defect's charge goes from +2 to 0. (+2/0) lies 1.15 eV above the valence-band top and 1.23 eV below the conduction-band bottom. It takes more than one electron at once (negative U), and there the charge +1 lies 0.44 eV higher. No negative state was found to be stable in the gap (though the crossing (0/−1) lies only 0.12 eV inside the conduction band).", "Counting from the valence-band top, the study from r²SCAN's energies, in HSE06's gap of 1.8 eV, has (+2/0) at 0.71 eV. That puts (+2/0) 1.13 eV below HSE06's conduction-band bottom.", "At a charge of +2, its nearest Ga (at first 2.42 Å away) moves about 0.65 Å outwards, its 2 nearest Zn (at first 2.47 Å away) move about 0.7 Å outwards, and its nearest Ag (at first 2.62 Å away) moves about 0.45 Å outwards. At a charge of 0, one Ag atom nearby moves 1.3 Å towards the site, and then has 1 Ga at 2.58 Å, 1 Zn at 2.76 Å and 2 Se at 2.91 to 3.11 Å.", "The remaining notes are on the crystal's structure and ground state.", "Learned potentials relaxed some other structures of this formula and put them higher, and DFT didn't calculate them, so one may still be lower."]}, "run_times": {"this_property": ["Our DFT code, r²SCAN DFPT permittivity and Born charges with their ground state (8 atoms, 147 k-points, 8×8×8 k-mesh for the density and further k-points of its own for the field's response): 54 s on 16 vCPUs (AMD EPYC).", "Our DFT code, RPA@r²SCAN dielectric matrix at one q-point with its ground state (8 atoms, 4 k-points, 793 empty bands, 150 eV screening cutoff): 17 s on 16 vCPUs (AMD EPYC).", "Our DFT code, DD-RSH-CAM single point (8 atoms, 75 k-points): 33 s on 16 vCPUs (AMD EPYC).", "Our DFT code, r²SCAN single point (8 atoms, 75 k-points): 5 s on 4 vCPUs (Intel Xeon 6975P-C).", "Our DFT code, HSE06 single point (8 atoms, 75 k-points): 35 s on 16 vCPUs (AMD EPYC).", "Our DFT code, r²SCAN single point with band energies (8 atoms, 5×5×5 k-mesh, bands at 4 k-points): 9 s on 4 vCPUs (AMD EPYC).", "Our DFT code, r²SCAN DFPT Γ-point phonons, permittivity and Born charges with their ground state (8 atoms, 147 k-points, 8×8×8 k-mesh for the density and further k-points of its own for the field's response): 74 s on 16 vCPUs (AMD EPYC).", "pydefect, finite-size charge corrections, 26 runs: 2 to 4 s each on 4 vCPUs, summing to 66 s.", "Its runs, timed or not, include those on the perfect crystal, and the semilocal search for the defect's structures."]}}